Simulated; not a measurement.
{"formula": "Y4PdGa12", "space_group": "Im-3m", "property": "orbital make-up of the electronic states", "method": {"name": "r²SCAN, with Löwdin's projections of the states", "program": "our DFT code", "known_error": "In our tests on 61 crystals, our DFT code and VASP agreed within 0.05 eV on a centre and 1 point on a share nine times in ten, but another choice of orbitals often changes a share by 10 to 60% of itself, and typically moves a centre by 0.1 eV, or by 0.3 for an early metal's d and 0.7 for a metal's p."}, "notes": ["Our DFT code projects the states on free atoms' orbitals, made orthogonal by Löwdin's method, and our own script averages over energy, so counts and shares are approximate.", "A shell's centre is the mean energy of the middle 80% of its filled states, over all its element's atoms, and its marks are the means around their 10% and 90% points. Its count includes its share of the bonds, so a formally empty shell has one too.", "Energies are from the Fermi level, and states are counted down to −12 eV, or −17 for Y 4d, Ga 4s and Ga 4p. A shell may have gaps between its marks, so its centre is a mean and needn't be a level. Weight in a distant band can pull a mark far out, and the centre too.", "Densities of states are of both spins, and are converged to about 5%, except beside narrow peaks and in dips. Those at the Fermi level are averaged over about 0.1 eV, so beside a steep edge they take in its tail.", "The rest of the states lies in shells that aren't named, such as most elements' outer s, or in no orbital, as between the atoms. Most metals' empty p shells aren't projected on, so their neighbours' counts and shares take in part of that weight.", "The d shell of Y is wide enough to take in part of the neighbours' states, so its weight in the filled states and at the Fermi level can be too high."], "values": {"filled_shells": {"Y 4d": {"electrons_per_atom": 2.3, "centre_eV": -2.72, "lower_mark_eV": -7.0, "upper_mark_eV": -0.6}, "Pd 4d": {"electrons_per_atom": 9.2, "centre_eV": -3.91, "lower_mark_eV": -5.3, "upper_mark_eV": -2.4}, "Ga 4s": {"electrons_per_atom": 1.1, "centre_eV": -6.41, "lower_mark_eV": -9.8, "upper_mark_eV": -2.2}, "Ga 4p": {"electrons_per_atom": 2.0, "centre_eV": -3.43, "lower_mark_eV": -8.2, "upper_mark_eV": -0.9}}, "states_at_the_fermi_level_per_eV_per_atom": 0.19, "mean_states_per_eV_per_atom_in_ranges_from_the_fermi_level": {"−1.5 to 0 eV": 0.41, "−0.3 to 0 eV": 0.24, "0 to 0.3 eV": 0.26, "0 to 1.5 eV": 0.31}, "shares_at_the_fermi_level_percent": {"Ga 4p": 45, "Y 4d": 29, "Ga 4s": 19, "Pd 4d": 3, "the rest": 4}, "states_at_the_fermi_level_per_eV_per_atom_of_its_element": {"Y 4d": 0.23, "Pd 4d": 0.08, "Ga 4s": 0.052, "Ga 4p": 0.12}}, "structure": {"cell": {"a": 8.581}, "sites": [["Y", "8c", 0.25, 0.25, 0.25], ["Pd", "2a", 0, 0, 0], ["Ga", "12d", 0.25, 0, 0.5], ["Ga", "12e", 0.2977, 0, 0]], "relaxed_in": "r²SCAN", "starting_structure": "a calculated one from the Materials Project"}, "ground_state": {"method": "r²SCAN", "program": "our DFT code", "energy_above_hull_meV_per_atom": 0, "magnetic_order": "none"}, "notes_on_the_results": {"notes": ["Within 1.5 eV of the Fermi level the density of states, per eV and atom and averaged over about 0.1 eV, is highest (0.73) at the lower end of that range. Within 1.5 eV of the Fermi level it is lowest (0.18) at −0.05 eV."]}, "run_times": {"this_property": ["Our DFT code, r²SCAN single point with density of states (17 atoms, 6×6×6 k-mesh, 11×11×11 k-mesh for the density of states): 19 s on 16 vCPUs (AMD EPYC)."]}}